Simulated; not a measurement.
{"formula": "LaYGaGe", "space_group": "Amm2", "property": "Bader charges", "method": {"name": "r²SCAN, with Bader's analysis of the density", "program": "our DFT code", "known_error": "In our tests on over 100 crystals, our DFT code's and VASP's mean charges of an element differed by 0.01 e in the median, and by about 0.3 e at most, in perchlorates, where our DFT code's match a calculation with all the electrons."}, "notes": ["A Bader charge is not an oxidation state: in a salt it's usually smaller, and in an alloy it also counts how the atoms share the space.", "Our own script averages the atoms' charges, and gives any maximum of the density on a bond between two like atoms of a non-metal or metalloid to those atoms.", "Electrons between the atoms, as in an electride, count as an atom's unless the density has a maximum there."], "caution": "The crystal's structure or ground state is in some doubt; see the notes after the results.", "values": {"mean_charges_e": {"La": 1.24, "Y": 1.54, "Ga": -1.14, "Ge": -1.64}, "mean_basin_volumes_Å3": {"La": 25.1, "Y": 18.9, "Ga": 26.9, "Ge": 30.9}}, "structure": {"cell": {"a": 4.087, "b": 4.447, "c": 11.207}, "sites": [["La", "2a", 0, 0, 0], ["Y", "2b", 0.5, 0, 0.2794], ["Ga", "2b", 0.5, 0, 0.5729], ["Ge", "2a", 0, 0, 0.7193]], "relaxed_in": "r²SCAN", "starting_structure": "a calculated one from the Alexandria database"}, "ground_state": {"method": "r²SCAN", "program": "our DFT code", "energy_above_hull_meV_per_atom": 55, "magnetic_order": "ferromagnetic", "kind_of_order_is_decided_in_this_method": false}, "notes_on_the_results": {"notes": ["The remaining notes are on the crystal's structure and ground state.", "The magnetic order is undecided, since a rougher run with opposed spins, which are slight within the atomic spheres, ended near or below parallel spins and wasn't followed up. DFT often gives a metal weak moments that the real one lacks, so this one's may not be real."]}, "run_times": {"this_property": ["Our DFT code, r²SCAN single point with Bader charges (4 atoms, 2,048 k-points, spin-polarised): 69 s on 16 vCPUs (AMD EPYC)."]}}